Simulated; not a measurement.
{"material": "Cmcm YGe(111) on Cmcm TaB(111)", "family": "joints between two conductors", "design": {"substrate": "TaB", "film": "YGe", "fit": 1}, "method": "One abrupt interface between two stoichiometric slabs in vacuum, at 0 K, with the film strained to the substrate. Indices are on the axes of each space group's standard setting. Each crystal was relaxed beforehand in r²SCAN+rVV10 in VASP. The learned potential PET-MAD ranked its faces and endings, and with D3 chose the arrangement, and but for magnetic metals and some other magnets set the film's thinning and inner displacements and each slab's far face, which DFT holds as they are. r²SCAN+rVV10 in our DFT code (PAW, 480 eV, dipole correction) relaxed up to 6 Å on each side of the interface, and the same atoms of each slab alone, for up to three pairs of endings. The values are those of the pair with the highest work of separation less the cost of its two cuts, which is the potential's less what the bare slabs gain in DFT.", "check_against_measurements": {"summary": "The works were compared with published values for 30 pairs. The 6 pairs of solid elements, whose values rest on estimated surface energies, were 0.27 J/m² off (root mean square), but the 24 of a metal on a carbide, nitride or boride, mostly measured as liquid drops and then raised by 28% (the median by which the solid metals' calculated surface energies exceed their liquids' measured surface tensions), were 1.3 J/m² too high on average, and their differences hardly beat predicting none (1.15 against 1.26 J/m²). The work functions of 41 faces, nearly all of elements, were 0.31 eV off, and 0.11 eV too low on average. Works between other compounds, and the distance, are unchecked. About a fifth of the library was added after this comparison: most of its magnets, ordered alloys and semimetals, every crystal of over 24 atoms, and those with Pr, Nd or a noble gas.", "properties": {"work of separation": {"bar": "missed, with an error in a change of 1.18 J/m², against a bar of 0.45 and 1.44 for predicting no change", "least_change_taken_as_resolved": "1.45 J/m²"}, "contact potential": {"bar": "missed, with an error in a change of 0.41 eV, against a bar of 0.30 and 0.82 for predicting no change", "least_change_taken_as_resolved": "0.45 eV"}}}, "warnings": ["Nothing tests how far the two crystals would react in time, or whether this interface could be grown. Other faces, endings or oxygen contents can give very different values."], "caution": "Some of these results are doubtful; see the notes after them.", "substrate": {"formula": "TaB", "space_group": "Cmcm", "lattice_lengths_A": [3.273, 8.664, 3.15], "face": "(111)", "cells_in_the_ending": 1, "outer_planes_before_relaxing": "TaB, TaB at 0.7 Å, TaB at 2.3 Å, TaB at 2.9 Å", "on_the_relaxed_bare_face": "each element's outermost atom lies at a depth of 0.0 Å for B and 0.2 Å for Ta", "bare_work_function_eV": 4.4}, "film": {"formula": "YGe", "space_group": "Cmcm", "lattice_lengths_A": [4.276, 10.685, 3.942], "face": "(111)", "cells_in_the_ending": 1, "outer_planes_before_relaxing": "YGe, YGe at 0.8 Å, YGe at 2.9 Å", "on_the_relaxed_bare_face": "each element's outermost atom lies at a depth of 0.0 Å for Ge and 0.3 Å for Y", "note": "The lattice lengths are the unstrained crystal's, and the bare levels the strained film's.", "bare_work_function_eV": 3.74}, "fit": "2 cells of YGe(111) on 3 of TaB(111), with [1-10] along [11-2], in 61.0 Å² and 112 atoms; the film is strained by −2.3% and −3.0% in the plane and +0.8% along its normal", "values": {"work_of_separation_J_per_m2": 2.91, "shortest_distance_across_A": 2.13, "contact_potential_eV": -0.66}, "standard_errors": {}, "definitions": {"work_of_separation_J_per_m2": "The energy to part the interface into two relaxed slabs, with the film still strained.", "shortest_distance_across_A": "The shortest distance between an atom of the substrate and one of the film.", "contact_potential_eV": "The film's work function less the substrate's, on the bare faces that join."}, "search": ["the learned potential PET-MAD, with D3's dispersion, relaxed 32 placings, and has a work of separation of 3.27 J/m² for this one", "TaB ends, before relaxing and in one cell of its face, in TaB, TaB at 0.7 Å, TaB at 2.3 Å, TaB at 2.9 Å", "YGe ends, before relaxing and in one cell of its face, in YGe, YGe at 0.8 Å, YGe at 2.9 Å"], "other_endings": [], "bonding": "shortest distance across 2.13 Å (Ge–B, the film's atom first); contacts within 1.17 times their covalent radii and 0.7 Å of both atoms' shortest: Ge–B 4.9 per nm² at 2.13–2.32 Å, Ge–Ta 8.2 per nm² at 2.61–2.95 Å, Y–B 9.8 per nm² at 2.65–2.96 Å, Y–Ta 8.2 per nm² at 3.02–3.34 Å", "structure": {"cell_A": [[3.364, 4.478, 0.0], [-10.264, 4.478, 0.0], [0.0, 0.0, 40.32]], "symbols": "B Ta Ta B B Ta Ta B B Ta Ta B B Ta Ta B B Ta Ta B B Ta Ta B B Ta Ta B B Ta Ta B B Ta Ta B B Ta Ta B B Ta Ta B B Ta Ta B B Ta Ta B B Ta Ta B B Ta Ta B B Ta Ta B B Ta Ta B B Ta Ta B Ge Y Y Ge Ge Y Y Ge Ge Y Y Ge Ge Y Y Ge Ge Y Y Ge Ge Y Y Ge Ge Y Y Ge Ge Y Y Ge Ge Y Y Ge Ge Y Y Ge", "substrate_atoms": 72, "positions_from_the_learned_potential_A": [[-7.85, 3.89, 7.29], [-5.59, 4.51, 7.43], [-3.31, 6.28, 7.87], [-5.58, 7.01, 7.86], [-5.51, 3.24, 9.39], [-7.78, 3.96, 9.61], [-5.51, 5.71, 10.01], [-3.24, 6.42, 10.21], [-4.34, 7.13, 11.59], [-5.43, 3.37, 11.77], [-3.16, 5.13, 12.22], [-5.44, 5.84, 12.41], [-1.99, 6.57, 13.77], [-4.26, 7.28, 13.96], [-5.35, 4.56, 14.42], [-3.08, 5.28, 14.6], [-4.18, 6.0, 16.0], [-1.91, 6.71, 16.17], [-7.54, 3.98, 16.61], [-5.27, 4.71, 16.8], [-1.81, 5.42, 18.22], [-4.11, 6.14, 18.42], [-6.38, 7.9, 18.83], [-7.46, 4.09, 18.87], [1.23, 3.89, 7.29], [-10.13, 4.51, 7.43], [-7.85, 6.28, 7.87], [0.14, 2.53, 7.86], [-6.69, 7.72, 9.39], [1.31, 3.96, 9.61], [0.21, 1.23, 10.01], [-7.78, 6.42, 10.21], [1.38, 2.66, 11.59], [-6.61, 7.85, 11.77], [-7.71, 5.13, 12.22], [0.29, 1.36, 12.41], [-6.53, 6.57, 13.77], [1.47, 2.8, 13.96], [-9.89, 4.55, 14.42], [-7.62, 5.27, 14.6], [-8.72, 5.98, 15.97], [-6.45, 6.7, 16.19], [1.55, 3.97, 16.59], [-9.82, 4.66, 16.8], [-6.4, 5.42, 18.27], [-8.7, 6.13, 18.32], [-0.71, 3.36, 18.66], [1.59, 4.1, 18.89], [-3.31, 3.89, 7.29], [-1.05, 4.51, 7.43], [-2.13, 1.8, 7.87], [-4.4, 2.53, 7.86], [-0.97, 3.24, 9.39], [-3.24, 3.96, 9.61], [-0.97, 5.71, 10.01], [-2.06, 1.94, 10.21], [-3.16, 2.66, 11.59], [-0.89, 3.37, 11.77], [1.38, 5.13, 12.22], [-0.89, 5.84, 12.41], [-0.81, 2.09, 13.77], [-3.08, 2.8, 13.96], [-0.81, 4.55, 14.4], [1.46, 5.26, 14.59], [-3.0, 1.5, 15.94], [-0.73, 2.2, 16.15], [-3.01, 3.99, 16.6], [-0.74, 4.69, 16.75], [-0.67, 0.9, 18.24], [-2.93, 1.64, 18.26], [-5.16, 3.43, 18.76], [-2.9, 4.17, 18.93], [-0.5, 5.36, 33.03], [0.78, 2.7, 32.8], [-6.11, 7.99, 32.17], [-1.47, 0.88, 32.17], [1.67, 3.58, 30.15], [-0.51, 5.46, 30.01], [-0.55, 1.88, 29.39], [-6.18, 8.25, 29.24], [-2.99, 1.95, 27.36], [1.65, 3.84, 27.2], [-8.66, 4.74, 26.57], [-0.56, 2.15, 26.41], [-0.8, 0.39, 24.42], [-3.01, 2.22, 24.32], [0.42, 3.12, 23.69], [-8.66, 4.96, 23.61], [-2.69, 2.85, 20.59], [-0.69, 0.86, 21.11], [-7.39, 5.57, 21.0], [0.95, 3.14, 20.7], [-7.31, 5.36, 33.03], [-6.03, 2.7, 32.8], [-2.66, 3.52, 32.17], [-4.92, 5.36, 32.17], [-5.15, 3.58, 30.15], [-7.33, 5.46, 30.01], [-4.0, 6.36, 29.39], [-2.73, 3.77, 29.24], [-6.44, 6.43, 27.36], [-5.16, 3.84, 27.2], [-1.85, 4.74, 26.57], [-4.01, 6.63, 26.41], [-4.29, 4.76, 24.59], [-6.44, 6.67, 24.4], [-6.51, 3.03, 23.79], [-1.86, 4.89, 23.69], [-5.59, 7.62, 21.67], [-4.38, 4.81, 21.7], [-1.22, 5.32, 20.93], [-3.22, 7.34, 20.88]], "relaxed_positions_A": [[-7.85, 3.89, 7.29], [-5.59, 4.51, 7.43], [-3.31, 6.28, 7.87], [-5.58, 7.01, 7.86], [-5.51, 3.24, 9.39], [-7.78, 3.96, 9.61], [-5.51, 5.71, 10.01], [-3.24, 6.42, 10.21], [-4.34, 7.13, 11.59], [-5.43, 3.37, 11.77], [-3.16, 5.13, 12.22], [-5.44, 5.84, 12.41], [-1.99, 6.57, 13.77], [-4.26, 7.28, 13.96], [-5.34, 4.56, 14.41], [-3.07, 5.28, 14.59], [-4.17, 6.0, 15.99], [-1.9, 6.71, 16.16], [-7.52, 3.98, 16.62], [-5.25, 4.71, 16.78], [-1.79, 5.44, 18.24], [-4.09, 6.13, 18.35], [-6.31, 7.89, 18.89], [-7.42, 4.11, 18.9], [1.23, 3.89, 7.29], [-10.13, 4.51, 7.43], [-7.85, 6.28, 7.87], [0.14, 2.53, 7.86], [-6.69, 7.72, 9.39], [1.31, 3.96, 9.61], [0.21, 1.23, 10.01], [-7.78, 6.42, 10.21], [1.38, 2.66, 11.59], [-6.61, 7.85, 11.77], [-7.71, 5.13, 12.22], [0.29, 1.36, 12.41], [-6.53, 6.57, 13.77], [1.47, 2.8, 13.96], [-9.88, 4.55, 14.42], [-7.62, 5.28, 14.61], [-8.72, 5.98, 15.99], [-6.44, 6.69, 16.19], [1.57, 3.96, 16.61], [-9.8, 4.66, 16.82], [-6.38, 5.45, 18.32], [-8.69, 6.13, 18.35], [-0.7, 3.38, 18.66], [1.62, 4.09, 18.92], [-3.31, 3.89, 7.29], [-1.05, 4.51, 7.43], [-2.13, 1.8, 7.87], [-4.4, 2.53, 7.86], [-0.97, 3.24, 9.39], [-3.24, 3.96, 9.61], [-0.97, 5.71, 10.01], [-2.06, 1.94, 10.21], [-3.16, 2.66, 11.59], [-0.89, 3.37, 11.77], [1.38, 5.13, 12.22], [-0.89, 5.84, 12.41], [-0.81, 2.09, 13.77], [-3.08, 2.8, 13.96], [-0.81, 4.55, 14.4], [1.47, 5.27, 14.59], [-2.99, 1.5, 15.94], [-0.72, 2.2, 16.16], [-2.98, 3.99, 16.59], [-0.72, 4.7, 16.75], [-0.66, 0.9, 18.29], [-2.92, 1.64, 18.27], [-5.14, 3.44, 18.75], [-2.89, 4.18, 18.93], [-0.54, 5.45, 33.06], [0.74, 2.79, 32.82], [-6.15, 8.09, 32.2], [-1.51, 0.98, 32.19], [1.62, 3.67, 30.18], [-0.56, 5.56, 30.04], [-0.6, 1.97, 29.41], [-6.22, 8.34, 29.26], [-3.04, 2.04, 27.38], [1.61, 3.94, 27.23], [-8.7, 4.83, 26.6], [-0.61, 2.25, 26.44], [-0.83, 0.46, 24.43], [-3.04, 2.28, 24.31], [0.38, 3.2, 23.71], [-8.69, 5.05, 23.64], [-2.79, 2.87, 20.6], [-0.76, 0.89, 21.14], [-7.48, 5.63, 21.06], [0.86, 3.18, 20.75], [-7.35, 5.45, 33.06], [-6.08, 2.79, 32.82], [-2.7, 3.61, 32.2], [-4.96, 5.46, 32.19], [-5.19, 3.67, 30.18], [-7.37, 5.56, 30.04], [-4.05, 6.45, 29.41], [-2.77, 3.86, 29.26], [-6.49, 6.52, 27.38], [-5.21, 3.94, 27.23], [-1.89, 4.83, 26.6], [-4.06, 6.73, 26.44], [-4.36, 4.79, 24.59], [-6.48, 6.74, 24.43], [-6.56, 3.07, 23.79], [-1.92, 4.96, 23.7], [-5.69, 7.7, 21.76], [-4.45, 4.88, 21.71], [-1.31, 5.37, 20.94], [-3.37, 7.4, 20.78]], "largest_force_eV_per_A": 0.053}, "notes_on_the_results": {"warnings": ["The joined cell has rearranged, moving an atom of Ge in YGe by 1.4 Å, and another search could end elsewhere."]}, "run_times": ["structure search with the learned potential PET-MAD and D3 (112 atoms): 219 s on 16 vCPUs (AMD EPYC).", "r²SCAN+rVV10 relaxation of a slab in our DFT code, 3 runs (40 to 112 atoms): 35 to 191 s each on 16 vCPUs (AMD EPYC).", "r²SCAN+rVV10 single point of a slab in our DFT code, 3 runs (40 to 112 atoms): 32 to 178 s each on 16 vCPUs (AMD EPYC)."]}